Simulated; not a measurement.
{"material": "amorphous La₆₂Hf₃₈ oxide", "nominal_atomic_percent": {"Hf": 14.13, "La": 23.05, "O": 62.83}, "how_its_cells_were_made": "The learned potential PET-MAD-S 1.6 cooled 6 melts of about 100 atoms (starting temperature 4300 to 4500 K) at 94 to 300 K/ps, with its pressure corrected to DFT's, to 45% of their starting temperature, and then to 300 K in a few ps. VASP, in r²SCAN+rVV10 without spin, then relaxed each glass's atoms and volume at 0 K. Springs kept the hot anions from pairing. So fast a quench leaves more disorder than a real glass has, and the composition may really crystallise or unmix.", "cell": "Number 1 of 6. One cell's values scatter about the glass's.", "atoms_in_the_cell": {"Hf": 14, "La": 22, "O": 61}, "structure": {"method": "A learned potential's quench, last relaxed in r²SCAN+rVV10 by our DFT code.", "cubic_cell_side_angstrom": 11.333, "positions_angstrom": {"Hf": [[8.41, 7.3, 10.66], [3.12, 6.24, 7.44], [6.07, 7.93, 5.17], [3.41, 7.88, 3.52], [8.03, 9.2, 2.64], [8.49, 9.72, 5.9], [2.42, 11.27, 2.09], [2.17, 2.14, 4.19], [4.86, 4.58, 9.71], [8.03, 3.78, 10.29], [7.82, 9.91, 8.89], [10.83, 9.45, 0.04], [10.25, 5.57, 1.41], [7.62, 2.95, 2.53]], "La": [[11.07, 4.21, 7.68], [5.45, 0.33, 4.77], [0.45, 2.5, 11.22], [4.09, 2.81, 1.35], [10.46, 0.63, 8.1], [5.15, 9.71, 0.8], [7.4, 6.07, 7.82], [2.96, 2.32, 7.61], [10.23, 1.25, 4.15], [2.13, 10.56, 9.89], [0.03, 7.88, 7.98], [6.1, 6.1, 1.7], [8.93, 5.97, 4.67], [7.78, 2.53, 6.69], [4.84, 4.52, 5.03], [4.81, 8.76, 8.49], [0.17, 8.64, 3.1], [2.39, 10.16, 6.07], [5.55, 1.1, 9.14], [1.19, 5.2, 4.27], [8.54, 0.51, 0.31], [2.65, 6.9, 0.05]], "O": [[9.23, 1.73, 2.13], [3.9, 1.15, 3.13], [8.77, 4.56, 2.65], [6.22, 10.46, 10.12], [4.19, 4.42, 7.66], [7.0, 10.76, 1.92], [0.34, 2.98, 3.86], [9.47, 9.56, 7.68], [8.8, 4.13, 8.43], [0.47, 4.73, 0.64], [0.8, 10.44, 7.73], [7.02, 2.59, 0.53], [8.73, 5.35, 0.12], [3.56, 0.18, 0.4], [1.17, 0.19, 3.85], [7.33, 2.0, 4.25], [5.05, 6.65, 3.96], [3.93, 2.77, 10.03], [3.57, 9.76, 2.78], [2.65, 8.22, 7.58], [8.14, 0.61, 8.98], [6.68, 5.56, 10.22], [7.03, 8.02, 9.28], [4.38, 7.58, 1.57], [7.33, 8.1, 0.96], [3.6, 8.89, 10.52], [5.64, 1.62, 6.76], [3.72, 11.09, 8.29], [11.0, 11.33, 10.6], [10.69, 6.4, 3.18], [6.43, 3.29, 9.07], [3.13, 3.78, 3.47], [1.16, 9.9, 1.21], [7.93, 7.63, 6.12], [8.93, 0.29, 5.94], [1.97, 6.97, 2.46], [6.74, 9.89, 7.15], [1.94, 3.39, 5.92], [1.73, 8.47, 4.65], [6.98, 9.75, 4.44], [5.32, 6.97, 6.83], [10.19, 2.47, 6.45], [7.18, 4.69, 5.81], [10.22, 7.46, 0.67], [0.89, 2.23, 8.86], [4.03, 6.43, 9.33], [5.84, 3.96, 2.75], [1.38, 5.81, 8.28], [0.76, 8.51, 10.12], [3.16, 1.03, 5.64], [7.42, 7.37, 3.47], [4.46, 9.13, 5.19], [4.25, 4.98, 0.32], [9.02, 9.36, 10.45], [9.57, 2.56, 10.66], [10.81, 5.88, 6.07], [9.5, 6.82, 9.03], [9.55, 9.17, 4.27], [9.7, 10.0, 1.73], [1.82, 1.87, 1.68], [3.0, 6.05, 5.43]]}}, "density": {"method": "The volume that VASP's r²SCAN+rVV10 gave after the learned potential's quench.", "known_error": "It was 4% from the measured density (root mean square) in 45 oxide glasses and dense films.", "g_per_cm3": 7.45}, "thermal_conductivity": {"method": "Calculated by the harmonic theory of Allen and Feldman, in r²SCAN+rVV10 without spin, by our plane-wave PAW DFT code. That relaxed the cell's atoms again at its volume, to 0.003 eV/Å, and found its force constants by perturbation theory, at 500 eV and Γ. They were interpolated to 4×4×4 wavevectors, with the long-ranged forces of the Born charges. A mode's diffusivity sums its couplings to the others by the heat flux, and we gave that sum's delta function a Gaussian's standard deviation of 0.92 meV, which is four spacings of the lower half of the modes. The modes have Bose–Einstein statistics, and the structure is frozen at every temperature. Anharmonicity, the long free paths of sound waves, any electrons' heat and a film's interfaces are left out.", "known_error": "It usually reads low, and it failed its check on films. For about 55 bulk oxide glasses at room temperature, it gave a median 0.8 of the measured value, and 0.65 to 1.1 for eight in ten. About a quarter of those were measured as diffusivities, which we multiplied by our own heat capacities. For 19 oxide and nitride films the median was 0.8 too, but that range was 0.5 to 1.6, and it predicted the changes between one laboratory's films no better than assuming none. In–Zn and In–Ga–Zn oxides read 0.45 to 0.75, and no oxide of Hf or Zr could be checked. Other temperatures are nearly unchecked, and the cold values can be much lower still, as Si₃N₄'s was at 100 K.", "at_300_k_w_per_m_k": 0.755, "along_x_y_and_z_at_300_k_w_per_m_k": [0.759, 0.748, 0.759], "by_temperature_w_per_m_k": {"100 K": 0.417, "150 K": 0.555, "200 K": 0.65, "250 K": 0.713, "300 K": 0.755, "400 K": 0.805, "500 K": 0.832, "600 K": 0.847}}, "dielectric_response": {"method": "Perturbation theory in r²SCAN+rVV10 by our DFT code, on a shifted 2×2×2 mesh, with the ions' part from the harmonic modes at Γ. One soft mode can dominate that part in a cell.", "known_error": "These weren't themselves checked against measurements. In 356 oxide cells both constants were a median 2% above those of a method in VASP, whose static constant erred by about 25% against measured oxides. That one was 1.6 to 1.8 times too high for five of nine films with much La or Zr, and only 0.4 to 0.6 of the four highest measured constants, those of Nb₂O₅, SrTa₂O₆, LaLuO₃ and a bismuth borate.", "electronic_dielectric_constant": 4.31, "static_dielectric_constant": 24.3, "mean_born_charges_e": {"Hf": 4.75, "La": 4.16, "O": -2.59}}, "notes_on_the_results": {"remarks": ["1 of the 6 melts showed Bragg peaks at first, and ended amorphous only when cooled again, faster."]}, "run_times": ["r²SCAN+rVV10 relaxation, perturbation theory with a field and Allen–Feldman sums in our DFT code (97 atoms): 800 s on 16 vCPUs (AMD EPYC)."]}